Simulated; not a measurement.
{"defect": "La in place of Ru", "place": "1.0 Å from the electrode's outer plane at interface 1", "stack": "amorphous HfO₂ between Ru(0001) electrodes", "series": ["The electrode's outermost Ru site at interface 1, in a stack of amorphous HfO₂ between Ru(0001) electrodes, by what takes it", "La in place of Ru, in a stack of amorphous HfO₂ between Ru(0001) electrodes, by its depth"], "model": "The clean cell has 204 atoms and an area of 95 Å², with sides of 9.8 and 9.8 Å. It repeats the electrode and the oxide with no vacuum, so it's a shorted capacitor with two interfaces, whose outer planes of metal are 19.0 Å apart. The electrode is 5 atomic planes of hcp Ru(0001). It has r²SCAN's lattice. The oxide has its exact formula, with no further oxygen for the electrode. So thin a glass lies partly in layers along the electrodes. The learned potential PET-MAD melted the oxide and cooled it over 19 ps to its bulk's density, with springs that kept the electrode whole and the layers from mixing. r²SCAN took the lowest of 2 such stacks, tried 14 local disturbances on it (none of the last round lowered it by over 0.06 eV), and relaxed its atoms and period. It is one model, and a real interface has many structures. A barrier comes from a straight line through the oxide's inner potentials, extended towards the metal, though in a glass they can bend. ", "method": "Plane-wave PAW DFT, with waves that fade out about a cutoff of 510 eV and end at 561, a shifted 2×2×1 k-mesh and 0.2 eV of Gaussian smearing, extrapolated to none. The meta-GGA r²SCAN relaxed all the atoms. The screened hybrid HSE06, the meta-GGA LAK and the GGA PBEsol are single points on its structures. Each functional's last run had a search for lower electronic states, and a free spin unless a note says otherwise. A hybrid gives the oxide the widest gap of these, and is the least suited to the metal. The learned potential PET-MAD relaxed 11 starts at this site. r²SCAN relaxed 2 of the resulting forms. Before r²SCAN's lowest form was chosen, another learned potential relaxed 64 distortions of the best so far, and r²SCAN relaxed 1 of the new forms that it gave. The lattice is the clean stack's. Every formation energy includes r²SCAN's step to a 4×4×1 mesh, which is +0.07 eV. The oxide's band edges are its bulk's in the same functional, lined up by the potential at its inner atoms. A glass's lie in the tails of its bands. The cell is neutral, so any charge on the defect comes from the electrodes, whose Fermi level sets it. Every value is for this cell's 10.5 × 10¹³ defects per cm², with no correction to a lone defect. Inside the oxide that density favours smaller charges, lowers a positive defect's levels and raises a negative one's. No value has vibrations or temperature.", "known_errors": "Against 10 measured barriers for electrons, in stacks with stoichiometric interfaces, HSE06 was 1.34 eV off on average (42% of their size), mostly too low. That failed our check, as it did no better between like cases than predicting no change. Against 8 measured barriers for electrons, in stacks with oxidised interfaces, HSE06 was 0.80 eV off on average (25% of their size), mostly too low. That failed our check, as it did no better between like cases than predicting no change. A defect's shift of the barrier had the measured sign in 9 of 9 cases in HSE06, as a median over sites, though 7 of those medians were under 0.1 eV. No formation energy or size of a shift was checked. Where this model's barriers differ from a real gate's, a defect inside the oxide can take another charge there, and its energy differs by about its charge times that. In r²SCAN, doubling the cell's area (at one k-point) lowered the formation energies of charged defects inside the oxide by 0.07 to 0.21 eV in HfO₂ (four cases, averaging 3.5% of their mean size) and by 0.4 to 0.5 eV in SiO₂ (three, 23%). It moved two in amorphous Al₂O₃ by −0.1 and +0.7 eV, the second of which had rebuilt the small cell's glass, and two at an interface by up to 0.06 eV. A harder search, from other random starts, agreed within 0.02 eV in 22 of 23 sampled cases, and lowered one O vacancy in a glass by 1.4 eV (23%). Both used only PET-MAD. Further starts from another learned potential lowered 5 of 50 cases by over 0.1 eV, by a median of 0.4 eV (19%) and up to 4.8, and the method says whether this case had those. No search annealed, so a lower form can still be missed, above all in a glass.", "notes": ["With a free spin HSE06 makes a false magnet of this electrode (0.26 μB on its average atom), so its values here have no spin.", "In LAK the spins of far atoms differ from the clean stack's, which adds noise to that energy."], "conventions": "A formation energy exchanges atoms with double hcp La and hcp Ru. A solid element has its r²SCAN structure and no spin, and a hybrid's energy for a metal is a doubtful zero. Edges and peaks count from the Fermi level, and the near atoms' places from the defect, with z rising through the oxide from interface 1 to 2. The barrier runs from the Fermi level to the oxide's conduction edge. The bands' shift fades towards a far electrode because the two are shorted. The barrier's shift follows that of the bands back to the nearer interface, and a positive one raises the electrode's effective work function. A peak is one in the density of Kohn–Sham states on the oxide's atoms near the defect, between −5 and +2.8 eV, and isn't a charge transition level. An orbital of both spins that lay wholly on those atoms would count as two states.", "the_site_in_the_clean_stack_in_r²SCAN": [{"atom": "Ru66", "bonds_angstrom": ["Ru 2.54", "Ru 2.57", "Ru 2.58", "Ru 2.64", "Ru 2.66", "Ru 2.69", "Hf 2.69", "Ru 2.74", "Ru 2.74", "Ru 2.75"], "bader_charge": -0.37}], "electron_barrier_of_the_clean_interface_eV": {"HSE06": 2.34, "LAK": 1.93, "r²SCAN": 1.87, "PBEsol": 1.6}, "agreement_of_the_functionals": {"formation_energy": "opposite signs, with a spread of 0.81 eV, or 341% of its mean size", "shift_of_the_barrier": "the same sign in all, with a spread of 0.03 eV"}, "relaxed_structure": {"r²SCAN": {"bonds_angstrom": {"La205": {"O122": 2.46, "O168": 2.65, "Ru65": 2.75, "O114": 2.75, "Ru69": 2.78, "Ru62": 2.92, "Hf103": 2.98, "O111": 3.1, "Ru70": 3.14, "Ru63": 3.19, "Ru67": 3.3, "Ru52": 3.32, "Ru53": 3.57}}, "new_bonds_between_host_atoms_angstrom": {"Ru68–O183": 2.16}, "broken_bonds_angstrom": {"Ru63–O86": 3.09, "Ru65–Hf108": 4.1, "Ru68–O114": 3.32, "Ru69–O122": 2.69, "Ru71–O183": 3.08, "Ru74–O200": 2.7}, "largest_move_of_a_host_atom_angstrom": {"within 5 Å": 0.87, "beyond": 0.6}, "near_atoms_angstrom": {"La205": [0.0, 0.0, 0.0], "O122": [-1.73, 0.88, 1.51], "O168": [1.48, -0.23, 2.19], "Ru65": [0.82, 2.4, -1.05], "O114": [0.63, 2.46, 1.06], "Ru69": [-2.0, 1.61, -1.06], "Ru62": [2.7, 0.32, -1.07], "Hf103": [0.82, -2.28, 1.73], "O111": [-1.23, -1.78, 2.22], "Ru70": [-2.73, -1.12, -1.07], "Ru63": [1.92, -2.31, -1.07], "Ru67": [-0.71, -3.06, -1.01], "Ru52": [-0.35, 1.11, -3.11], "Ru53": [-1.09, -1.45, -3.07], "Hf77": [-1.14, 2.75, 2.0], "Ru49": [1.51, -0.82, -3.16], "Hf98": [-3.18, -0.37, 2.15]}}}, "other_minima_without_the_electronic_search": {"r²SCAN": [{"eV_higher": 1.03, "bonded_to": "eight Ru, three O and one Hf"}]}, "electrons": {"HSE06": {"oxide_edges_nearest_the_defect_in_the_clean_stack_eV": {"valence": -3.22, "conduction": 2.34}, "those_edges_as_the_layer_of_defects_shifts_them_eV": {"valence": -3.31, "conduction": 2.25}, "peaks_that_it_adds_in_that_gap": "none found", "bader_charges": {"La205": 1.51, "O122": -1.36, "O168": -1.44, "Ru65": 0.06, "O114": -1.31, "Ru69": -0.11, "Ru62": -0.49}, "their_changes_from_the_clean_stack": {"O122": -0.04, "O168": -0.03, "Ru65": -0.08, "O114": -0.07, "Ru69": -0.22, "Ru62": -0.19}, "shift_of_the_oxide's_bands_eV_by_distance_from_that_interface": {"4 Å": -0.1, "7 Å": -0.08, "10 Å": -0.02, "13 Å": -0.06, "15 Å": -0.04}}, "LAK": {"oxide_edges_nearest_the_defect_in_the_clean_stack_eV": {"valence": -2.66, "conduction": 1.93}, "those_edges_as_the_layer_of_defects_shifts_them_eV": {"valence": -2.74, "conduction": 1.84}, "peaks_that_it_adds_in_that_gap": "none found", "bader_charges": {"La205": 1.49, "O122": -1.37, "O168": -1.44, "Ru65": 0.07, "O114": -1.32, "Ru69": -0.11, "Ru62": -0.5}, "their_changes_from_the_clean_stack": {"O122": -0.04, "O168": -0.03, "Ru65": -0.06, "O114": -0.06, "Ru69": -0.22, "Ru62": -0.19}, "spin_on_the_near_atoms_muB": 0.06, "shift_of_the_oxide's_bands_eV_by_distance_from_that_interface": {"4 Å": -0.08, "7 Å": -0.08, "10 Å": -0.02, "13 Å": -0.07, "15 Å": -0.05}}, "r²SCAN": {"oxide_edges_nearest_the_defect_in_the_clean_stack_eV": {"valence": -2.58, "conduction": 1.87}, "those_edges_as_the_layer_of_defects_shifts_them_eV": {"valence": -2.65, "conduction": 1.79}, "peaks_that_it_adds_in_that_gap": "none found", "bader_charges": {"La205": 1.46, "O122": -1.34, "O168": -1.42, "Ru65": 0.07, "O114": -1.29, "Ru69": -0.1, "Ru62": -0.48}, "their_changes_from_the_clean_stack": {"O122": -0.04, "O168": -0.03, "Ru65": -0.07, "O114": -0.07, "Ru69": -0.21, "Ru62": -0.18}, "spin_on_the_near_atoms_muB": 0.0, "shift_of_the_oxide's_bands_eV_by_distance_from_that_interface": {"4 Å": -0.07, "7 Å": -0.07, "10 Å": -0.01, "13 Å": -0.05, "15 Å": -0.03}}, "PBEsol": {"oxide_edges_nearest_the_defect_in_the_clean_stack_eV": {"valence": -2.29, "conduction": 1.6}, "those_edges_as_the_layer_of_defects_shifts_them_eV": {"valence": -2.34, "conduction": 1.55}, "peaks_that_it_adds_in_that_gap": [{"eV": -0.9, "state": "filled", "states_on_the_near_atoms": 0.4, "mostly_on": ["La205"]}], "bader_charges": {"La205": 1.37, "O122": -1.28, "O168": -1.36, "Ru65": 0.06, "O114": -1.23, "Ru69": -0.1, "Ru62": -0.44}, "their_changes_from_the_clean_stack": {"O122": -0.04, "O168": -0.03, "Ru65": -0.07, "O114": -0.07, "Ru69": -0.21, "Ru62": -0.16}, "spin_on_the_near_atoms_muB": 0.0, "shift_of_the_oxide's_bands_eV_by_distance_from_that_interface": {"4 Å": -0.05, "7 Å": -0.05, "10 Å": -0.01, "13 Å": -0.04, "15 Å": -0.03}}}, "run_times": ["search of the defect's forms with the learned potential PET-MAD (204 atoms): 163 s on 16 vCPUs (Intel Xeon).", "relaxation with r²SCAN, 5 runs (204 atoms): 102 to 1,085 s each on 16 vCPUs (AMD EPYC, Intel Xeon 6975P-C, Intel Xeon Platinum 8375C).", "single point with r²SCAN, 4 runs (204 atoms): 460 to 2,311 s each on 16 vCPUs (AMD EPYC, Intel Xeon 6975P-C).", "relaxations with a learned potential, and not DFT (204 atoms): 10 s on one shared H100.", "single point with HSE06, 2 runs (204 atoms): 66 to 1,235 s each on one H200.", "single point with HSE06 (204 atoms): 2,370 s on 32 vCPUs (AMD EPYC).", "single point with LAK, 2 runs (204 atoms): 6,884 to 6,941 s each on 16 vCPUs (AMD EPYC, Intel Xeon 6975P-C).", "single point with PBEsol, 2 runs (204 atoms): 479 to 1,265 s each on 16 vCPUs (AMD EPYC, AMD EPYC 9755)."]}